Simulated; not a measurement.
{"subject": "Diffusion of one Ru adatom on hydroxylated monoclinic HfO₂(-111), with 2.3 terminal OH and 2.3 bridging OH per nm²", "series": ["Adatoms on hydroxylated monoclinic HfO₂(-111), with 2.3 terminal OH and 2.3 bridging OH per nm², in which the adatom changes"], "substrate": "The cell has Hf₃₆H₁₂O₇₈ and one adatom, in 11.87 × 12.09 Å at 114°, and is 26.8 Å high. The slab was cut from the bulk crystal, with 3 trilayers, of which the lowest is held. Water was split on it, at places that were sought with the learned potential PET-MAD and ranked in r²SCAN+rVV10. Its back has the same ending, which is held too. Its lattice constants are r²SCAN+rVV10's. A terminal OH can lean over to bridge two Hf at almost no change of energy, so an adsorbate can move it. On the like face of ZrO₂ every OH is bridging. The clean slab was relaxed in each semilocal method, also from one random shake, which found nothing lower by over 0.02 eV.", "method": {"r²SCAN+rVV10": "Plane-wave PAW in the DFT code, with a cutoff of 570 eV (the middle of a smooth one), 2 × 2 k-points centred on Γ, Gaussian smearing of 0.01 eV extrapolated to zero, and a dipole correction. Spin is collinear, with a free moment. Each site and saddle is converged to 0.03 eV/Å on DFT's own forces, and each saddle's DFT curvature along its path is negative or nearly zero, unless a doubt says otherwise. Forces had an SCF tolerance of 1e-6 eV an atom, which is looser than the default. Each energy had the default, and the program's search for lower electronic states.", "rev-vdW-DF2": "Converged in the same way in the same cell, with a cutoff of 510 eV. Its points began at r²SCAN+rVV10's, and it had no search of its own for other sites or paths.", "PBEsol": "Converged in the same way in the same cell, with a cutoff of 510 eV. Its points began at r²SCAN+rVV10's, and it had no search of its own for other sites or paths.", "HSE06+D3(BJ)": "Single points on r²SCAN+rVV10's structures, at 510 eV, with the search for lower electronic states. D3 has its published weights, under which its coefficients can jump along a path, so the barriers are HSE06's without it. Only each route's highest saddle was repeated.", "search": "The learned potential PET-MAD-S v1.6.0, corrected to this case's 323 r²SCAN+rVV10 points, proposed the structures. From 30 unlike places it found 39 sites and traced 72 paths between sites. Exchange with the surface's atoms isn't covered. Every energy here is DFT's, but which sites a saddle joins, and the stability of each point in other directions, rest on that corrected potential. Two uncorrected potentials also relaxed starts on and between the surface's caps. DFT tried 4 proposals of theirs, which gave no site under the lowest until then. Routes that stop at a minimum beneath the surface weren't sought.", "left_out": "The energies have no zero-point or thermal part, and no spin–orbit coupling. The cell is neutral, and the surface has no defects but those named."}, "known_errors": ["Against 87 measured barriers on flat faces, mostly of metals, r²SCAN+rVV10's median error is 26% (0.08 eV), more often too high than too low, which misses our mark of 20%. Between cases that share an adatom or a substrate and differ by over 0.1 eV, it has the right order in 169 of 186 pairs, with a mean error of 47% of the mean difference. The measurements have errors too, and those of different laboratories sometimes differ severalfold. Only 9 of them aren't on metals (Ge(001), Si(001), TiO2(110), graphene), and there the median error is 31% (0.09 eV), or 26% in PBEsol.", "Against 26 measured adsorption energies of metal atoms, nearly all on metals, r²SCAN+rVV10's median error is 26% (0.53 eV; always guessing the measured median gives 15%), and it binds too strongly in 21. That misses our mark of 10%.", "A harder search from other starts, begun on another potential, was made for 19 random cases of this sort (4 slower ones, on the less symmetric faces above all, had not ended, and may do worse). It changed 1 of 18 barriers by over 0.03 eV (+0.12 eV), and 3 more had a value in only one of the searches. Rearranged structures are only met by chance, and it met one over 0.1 eV below the usual search's lowest in 4 of those cases. In one its lowest site was 0.1 eV (3%) lower.", "Thicker or wider slabs of this sort weren't tried with an adatom."], "meanings": "An adsorption energy is from the clean slab and the free atom, and is negative where the atom binds. A barrier for hopping is the highest saddle on the lowest route that was found from the adatom's lowest site to a copy of it, less that site's energy. A structure counts as rearranged, and not as a site, if an atom of the slab has left its place, or if the adatom lies over 2 Å below where it would touch the slab from above (by covalent radii). The capping O isn't counted in that height, so a site may lie between the caps or under them. At a site no such O has come off the slab. Hydrogen isn't counted in that height, and at a site the hydrogens may have turned, and one may have left its atom, by up to 4.2 Å.", "doubts": ["Some of these results are doubtful; see the notes after them."], "energies_eV": {"adsorption energy": {"r²SCAN+rVV10": -3.193, "rev-vdW-DF2": -3.324, "PBEsol": -3.711, "HSE06+D3(BJ)": -2.71}}, "not_found": ["r²SCAN+rVV10 has no barrier for hopping in the easiest direction, as its search ended with no route whose site and highest saddle it had both matched to converged ones."], "agreement_between_methods": ["The adsorption energy spans 1.001 eV among these 4 methods, or 31% of their mean size.", "They agree on the sign of each energy that more than one of them gives."], "sites_and_saddles_in_r²SCAN+rVV10": {"lowest site": {"nearest_neighbours_A": "1 H at 1.61, 1 O at 1.94, 1 O at 2.03, 1 O at 2.22, 1 H at 2.51, 1 Hf at 2.82, 1 Hf at 2.94", "height_over_the_clean_slab's_outermost_atom_A": -0.38, "most_displaced_atom_of_the_slab_but_any_H_that_keeps_its_bond": "H, by 1.88 Å, with its neighbours 1 Ru at 1.61 Å", "adatom's_Bader_charge_e": 0.78, "adatom's_Hirshfeld_moment_muB": 1.73, "cell's_moment_muB": 2.0, "highest_filled_and_lowest_empty_level_at_the_sampled_k_points_from_the_vacuum_eV": {"r²SCAN+rVV10": [-5.2, -3.72], "HSE06+D3(BJ)": [-5.75, -2.94]}, "atoms_around_the_adatom_A": "Ru 0.00 0.00 0.00; H 0.62 -0.56 1.38; O -0.52 -1.68 -0.81; O 0.94 1.81 0.02; O -0.81 0.85 -1.89; H 1.73 1.73 0.56; Hf 1.16 1.42 -2.14; Hf -2.17 -0.83 -1.80; O 1.55 -0.56 -2.83; Hf 0.56 -2.54 -2.37; O 3.15 1.01 -1.48; O -3.23 1.10 -1.36; O 2.37 -2.58 -1.34; O -1.15 -1.60 -3.32; O -0.01 3.24 -2.12; Hf -2.01 2.67 -2.08"}}, "clean_surface": {"band_edges_on_a_Γ_centred_2x2_mesh_from_the_vacuum_eV": {"r²SCAN+rVV10": [-7.01, -2.15], "HSE06+D3(BJ)": [-7.74, -1.76]}, "the_same_at_the_k_points_of_the_adatom's_runs,_which_can_miss_the_edges": {"r²SCAN+rVV10": [-7.01, -2.15], "HSE06+D3(BJ)": [-7.74, -1.76]}}, "free_atom": {"moment_muB": {"r²SCAN+rVV10": 4.0, "rev-vdW-DF2": 4.0, "PBEsol": 4.0, "HSE06+D3(BJ)": 4.0}}, "notes_on_the_results": {"doubts": ["The search in r²SCAN+rVV10 stopped at its limit of paths or time, with rival routes untraced, so a barrier may be too high.", "At the lowest site one O–H bond has gone from 0.99 to 2.71 Å, with that H 1.61 Å from the adatom. So the adsorption energy includes a partial or whole reaction with the surface, and a hop may break and remake such bonds."]}, "run_times": ["r²SCAN+rVV10 relaxation of a clean slab (126 atoms): 863 s on 16 vCPUs (AMD EPYC).", "search for sites and paths on the learned potential PET-MAD-S v1.6.0 (127 atoms): 7,409 s on 16 vCPUs (Intel Xeon).", "r²SCAN+rVV10 single points that steer the search in the DFT code, 68 runs (127 atoms): 438 to 2,212 s each on 16 vCPUs (AMD EPYC, AMD EPYC 9755, Intel Xeon, Intel Xeon 6975P-C, Intel Xeon Platinum 8259CL, Intel Xeon Platinum 8488C).", "search for sites and paths on the learned potential PET-MAD-S v1.6.0, corrected to the DFT points so far, 7 runs (127 atoms): 16,740 to 23,840 s each on 16 vCPUs (AMD EPYC, Intel Xeon).", "r²SCAN+rVV10 points that settle a minimum, and its search for lower states, in the DFT code, 11 runs (127 atoms): 1,565 to 6,498 s each on 16 vCPUs (AMD EPYC, AMD EPYC 9755, Intel Xeon, Intel Xeon 6975P-C, Intel Xeon Platinum 8259CL).", "r²SCAN+rVV10 points that settle a saddle, and its search for lower states, in the DFT code, 2 runs (127 atoms): 1,237 to 2,239 s each on 32 vCPUs (AMD EPYC, AMD EPYC 9755).", "r²SCAN+rVV10 points that settle a saddle, and its search for lower states, in the DFT code, 16 runs (127 atoms): 622 to 9,244 s each on 16 vCPUs (AMD EPYC, AMD EPYC 9755, Intel Xeon, Intel Xeon 6975P-C, Intel Xeon Platinum 8488C).", "search for sites between the caps, on the learned potential PET-MAD-S v1.6.0 (127 atoms): 403 s on 16 vCPUs (AMD EPYC).", "search for sites between the caps, on the learned potential PET-OMat-S v1.0.0 (127 atoms): 226 s on 16 vCPUs (AMD EPYC).", "r²SCAN+rVV10 single point of a clean slab, with the search for lower states, in the DFT code (126 atoms): 484 s on 16 vCPUs (AMD EPYC).", "r²SCAN+rVV10 states of a free atom in the DFT code (1 atoms): 60 s on 8 vCPUs (AMD EPYC).", "r²SCAN+rVV10 single point of a clean slab, for its band edges, in the DFT code (126 atoms): 13 s on one H100.", "r²SCAN+rVV10 points that settle a minimum, and its search for lower states, in the DFT code, 2 runs (127 atoms): 191 to 328 s each on one H100.", "rev-vdW-DF2 relaxation of a clean slab, 2 runs (126 atoms): 15 to 28 s each on one H100.", "rev-vdW-DF2 points that settle a minimum, and its search for lower states, in the DFT code, 2 runs (127 atoms): 83 to 88 s each on one H100.", "PBEsol relaxation of a clean slab, 2 runs (126 atoms): 20 to 24 s each on one H100.", "PBEsol points that settle a minimum, and its search for lower states, in the DFT code, 2 runs (127 atoms): 67 to 101 s each on one H100.", "rev-vdW-DF2 single point of a clean slab, with the search for lower states, in the DFT code (126 atoms): 16 s on one H100.", "rev-vdW-DF2 states of a free atom in the DFT code (1 atoms): 30 s on 8 vCPUs (AMD EPYC).", "PBEsol single point of a clean slab, with the search for lower states, in the DFT code (126 atoms): 23 s on one H100.", "PBEsol states of a free atom in the DFT code (1 atoms): 14 s on 8 vCPUs (AMD EPYC).", "HSE06+D3(BJ) single point of a clean slab, with the search for lower states, in the DFT code (126 atoms): 91 s on one H100.", "HSE06+D3(BJ) states of a free atom in the DFT code (1 atoms): 48 s on 8 vCPUs (AMD EPYC).", "HSE06+D3(BJ) single point of a clean slab, for its band edges, in the DFT code (126 atoms): 14 s on one H100.", "HSE06+D3(BJ) single points, with the search for lower states, in the DFT code (127 atoms): 117 s on one H100."]}